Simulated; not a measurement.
{"formula": "Sr2Ag3Ga4Al", "space_group": "P-4m2", "property": "Bader charges", "method": {"name": "r²SCAN, with Bader's analysis of the density", "program": "our DFT code", "known_error": "In our tests on over 100 crystals, our DFT code's and VASP's mean charges of an element differed by 0.01 e in the median, and by about 0.3 e at most, in perchlorates, where our DFT code's match a calculation with all the electrons."}, "notes": ["Sites are numbered by element in the order of the structure's list, and are given only where an element's atoms differ by 0.05 e or more.", "A Bader charge is not an oxidation state: in a salt it's usually smaller, and in an alloy it also counts how the atoms share the space.", "Our own script averages the atoms' charges, and gives any maximum of the density on a bond between two like atoms of a non-metal or metalloid to those atoms.", "Electrons between the atoms, as in an electride, count as an atom's unless the density has a maximum there."], "structure": {"cell": {"a": 4.389, "c": 11.195}, "sites": [["Sr", "2g", 0, 0.5, 0.2503], ["Ag", "1a", 0, 0, 0], ["Ag", "2g", 0, 0.5, 0.6335], ["Ga", "1c", 0.5, 0.5, 0.5], ["Ga", "1d", 0, 0, 0.5], ["Ga", "2g", 0, 0.5, 0.867], ["Al", "1b", 0.5, 0.5, 0]], "relaxed_in": "r²SCAN", "starting_structure": "a calculated one from the Alexandria database"}, "values": {"mean_charges_e": {"Sr": 1.39, "Ag": -0.71, "Ga": -0.38, "Al": 0.87}, "charges_of_unlike_sites_e": {"Ag1": -0.61, "Ag2": -0.76, "Ga1": -0.01, "Ga2": -0.01, "Ga3": -0.76}, "mean_basin_volumes_Å3": {"Sr": 19.4, "Ag": 24.3, "Ga": 22.2, "Al": 15.2}}, "ground_state": {"method": "r²SCAN", "program": "our DFT code", "energy_above_hull_meV_per_atom": 42, "magnetic_order": "none"}, "run_times": {"this_property": ["Our DFT code, r²SCAN single point with Bader charges (10 atoms, 384 k-points): 46 s on 4 vCPUs (AMD EPYC)."]}}